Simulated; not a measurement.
{"formula": "SrY4In5", "space_group": "P4/mmm", "property": "electric field gradients and quadrupole couplings", "method": {"name": "r²SCAN", "program": "dft", "known_error": "In our tests on 74 crystals, 83 quadrupole couplings of various elements lay typically 10% from the measured ones, and within 25% four times in five, though small ones can be far off."}, "notes": ["The gradients are for atoms at rest. Vzz is the tensor's principal value of largest size. A coupling is the size of eQVzz/h, for the isotope's tabulated quadrupole moment Q (Stone, IAEA, INDC(NDS)-0833, 2021). A site's number counts its element's sites in the structure's order.", "Spin–orbit coupling is left out, which can move the gradients at and beside In. In our tests it moved some heavy elements' by next to nothing, and Bi's in Bi₂Se₃ by over half."], "caution": "Some of these results are doubtful; see the notes after them.", "structure": {"cell": {"a": 3.823, "c": 19.005}, "sites": [["Sr", "1a", 0, 0, 0], ["Y", "2g", 0, 0, 0.2102], ["Y", "2g", 0, 0, 0.4036], ["In", "1d", 0.5, 0.5, 0.5], ["In", "2h", 0.5, 0.5, 0.1169], ["In", "2h", 0.5, 0.5, 0.3079]], "relaxed_in": "r²SCAN", "starting_structure": "a calculated one from the Alexandria database"}, "values": {"sites": {"Sr": {"Vzz_1e21_V_per_m2": -2.28, "asymmetry": 0.0, "isotope": "87Sr", "quadrupole_coupling_size_MHz": 16.8, "highest_NQR_line_MHz": 2.8}, "Y1": {"Vzz_1e21_V_per_m2": 2.07, "asymmetry": 0.0}, "Y2": {"Vzz_1e21_V_per_m2": -0.08, "asymmetry": 0.0}, "In1": {"Vzz_1e21_V_per_m2": 1.29, "asymmetry": 0.0, "Vzz_axis": "along c (towards a neighbouring In)", "isotope": "115In", "quadrupole_coupling_size_MHz": 24.2, "highest_NQR_line_MHz": 4.03}, "In2": {"Vzz_1e21_V_per_m2": -0.75, "asymmetry": 0.0, "Vzz_axis": "along c", "isotope": "115In", "quadrupole_coupling_size_MHz": 13.9, "highest_NQR_line_MHz": 2.32}, "In3": {"Vzz_1e21_V_per_m2": 1.96, "asymmetry": 0.0, "Vzz_axis": "along c (towards a neighbouring In)", "isotope": "115In", "quadrupole_coupling_size_MHz": 36.5, "highest_NQR_line_MHz": 6.09}}}, "ground_state": {"method": "r²SCAN", "program": "dft", "energy_above_hull_meV_per_atom": 22, "magnetic_order": "none"}, "notes_on_the_results": {"notes": ["At In2, a coarser mesh of k-points changes the gradient by 14%.", "By Löwdin's projections, In1's p orbital along the axis of Vzz holds 0.77 electrons, and the two across it 0.79 each on average; In2's p orbital along the axis of Vzz holds 0.77 electrons, and the two across it 0.75 each on average; In3's p orbital along the axis of Vzz holds 0.75 electrons, and the two across it 0.80 each on average. These counts move charge from anions to cations, so they compare only between sites with like neighbours, and to about 0.03 electron. In our tests an imbalance of under 0.2 electron followed the gradient poorly.", "At Sr, Y1 and Y2, a coarser mesh of k-points may change the gradient by up to a quarter, or by 0.04 × 10²¹ V/m² where it is small."]}, "run_times": {"this_property": ["r²SCAN single point with electric field gradients, 2 runs (10 atoms): 7 s (676 k-points) and 15 s (1,350 k-points) on 16 vCPUs (AMD EPYC).", "r²SCAN single point (10 atoms, 324 k-points): 26 s on 4 vCPUs (AMD EPYC).", "Together these used 7.6 vCPU-minutes."]}}